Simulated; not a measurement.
{"formula": "Li2B4O7", "space_group": "I4_1cd", "property": "Bader charges", "method": {"name": "r²SCAN, with Bader's analysis of the density", "program": "our DFT code", "known_error": "In our tests on over 100 crystals, our DFT code's and VASP's mean charges of an element differed by 0.01 e in the median, and by about 0.3 e at most, in perchlorates, where our DFT code's match a calculation with all the electrons."}, "notes": ["A Bader charge is not an oxidation state: in a salt it's usually smaller, and in an alloy it also counts how the atoms share the space.", "Our own script averages the atoms' charges, and gives any maximum of the density on a bond between two like atoms of a non-metal or metalloid to those atoms.", "The remaining notes are on the crystal's structure and ground state.", "The gap in r²SCAN is typically 20 to 30% too narrow, by our tests."], "caution": "The crystal's structure or ground state is in some doubt; see the notes after the results.", "structure": {"cell": {"a": 9.443, "c": 10.471}, "sites": [["Li", "16b", 0.1569, 0.1727, 0], ["B", "16b", 0.0521, 0.1128, 0.7409], ["B", "16b", 0.0853, 0.3317, 0.6093], ["O", "8a", 0, 0, 0.1613], ["O", "16b", 0.058, 0.3438, 0.089], ["O", "16b", 0.0689, 0.1778, 0.3134], ["O", "16b", 0.1362, 0.2193, 0.6753]], "relaxed_in": "r²SCAN", "starting_structure": "a measured one from the Crystallography Open Database"}, "values": {"mean_charges_e": {"Li": 0.92, "B": 2.43, "O": -1.65}, "mean_basin_volumes_Å3": {"Li": 3.4, "B": 1.4, "O": 14.9}}, "ground_state": {"method": "r²SCAN", "program": "our DFT code", "energy_above_hull_meV_per_atom": 1, "magnetic_order": "none"}, "notes_on_the_results": {"notes": ["The remaining notes are on the crystal's structure and ground state.", "Learned potentials relaxed some other structures of this formula and put them higher, and DFT didn't calculate them, so one may still be lower."]}, "run_times": {"this_property": ["Our DFT code, r²SCAN single point with Bader charges (52 atoms, 5×5×5 k-mesh): 30 s on 16 vCPUs (AMD EPYC)."]}}